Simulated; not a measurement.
{"formula": "La4NiCl5", "space_group": "Immm", "property": "band gap", "method": {"name": "HSE06, without phonons or spin–orbit coupling", "program": "dft", "known_error": "In our tests HSE06 closed several narrow gaps, of up to 0.3 eV, and an optical one of 0.75 eV. A zero can also be false where the real crystal has a lower symmetry."}, "notes": ["The calculation keeps the crystal's symmetry, so it could miss a gap that needs orbitals or charges to order, or atoms to pair.", "The remaining notes are on the crystal's structure and ground state.", "Without a U, r²SCAN+rVV10 can turn an insulating oxide or halide with moments into a metal.", "r²SCAN+rVV10 can give a metal moments that are too large, or that the real one lacks, and can choose the wrong order."], "caution": "Some of these results are doubtful; see the notes after them.", "values": {"band_gap_eV": 0.0}, "structure": {"cell": {"a": 3.832, "b": 8.358, "c": 17.039}, "sites": [["La", "4g", 0, 0.2769, 0], ["La", "4i", 0, 0, 0.3148], ["Ni", "2c", 0.5, 0.5, 0], ["Cl", "2b", 0, 0.5, 0.5], ["Cl", "8l", 0, 0.2218, 0.1688]], "relaxed_in": "r²SCAN+rVV10", "starting_structure": "a calculated one from the Alexandria database"}, "ground_state": {"method": "r²SCAN+rVV10", "program": "dft", "energy_above_hull_meV_per_atom": 17, "band_gap_eV": 0.0, "magnetic_order": "ferromagnetic", "kind_of_order_is_decided_in_this_method": false}, "notes_on_the_results": {"notes": ["HSE06 loses the moments that r²SCAN+rVV10 has, so its result is for a state without any.", "The remaining notes are on the crystal's structure and ground state.", "The magnetic order is undecided, since the lowest states are too close to rank with confidence."]}, "run_times": {"this_property": ["HSE06 single point with band energies (10 atoms, 80 k-points, bands at 9 k-points, spin-polarised): 2.6 min on 16 vCPUs (Intel Xeon).", "PBEsol+U single point (10 atoms, 15 k-points, spin-polarised): 9 s on 4 vCPUs (Intel Xeon).", "HSE06 single point (10 atoms, 80 k-points, spin-polarised): 26 s on 16 vCPUs (AMD EPYC).", "Together these used 49 vCPU-minutes."]}}